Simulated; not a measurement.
{"formula": "CaBi2O5", "space_group": "Pbca", "property": "Bader charges", "method": {"name": "r²SCAN, with Bader's analysis of the density", "program": "our DFT code", "known_error": "In our tests on over 100 crystals, our DFT code's and VASP's mean charges of an element differed by 0.01 e in the median, and by about 0.3 e at most, in perchlorates, where our DFT code's match a calculation with all the electrons."}, "notes": ["Sites are numbered by element in the order of the structure's list, and are given only where an element's atoms differ by 0.05 e or more.", "A Bader charge is not an oxidation state: in a salt it's usually smaller, and in an alloy it also counts how the atoms share the space.", "Our own script averages the atoms' charges, and gives any maximum of the density on a bond between two like atoms of a non-metal or metalloid to those atoms.", "The values leave out spin–orbit coupling."], "caution": "The crystal's structure or ground state is in some doubt; see the notes after the results.", "values": {"mean_charges_e": {"Ca": 1.61, "Bi": 2.24, "O": -1.22}, "charges_of_unlike_sites_e": {"Bi1": 1.91, "Bi2": 2.58, "O1": -1.19, "O2": -1.2, "O3": -1.2, "O4": -1.3, "O5": -1.21}, "mean_basin_volumes_Å3": {"Ca": 12.3, "Bi": 17.4, "O": 15.1}}, "structure": {"cell": {"a": 5.641, "b": 16.486, "c": 10.571}, "sites": [["Ca", "8c", 0.0061, 0.0918, 0.1449], ["Bi", "8c", 0.0255, 0.7606, 0.147], ["Bi", "8c", 0.0543, 0.5613, 0.8767], ["O", "8c", 0.0915, 0.1707, 0.6915], ["O", "8c", 0.219, 0.0049, 0.7309], ["O", "8c", 0.1579, 0.0544, 0.4594], ["O", "8c", 0.2516, 0.6851, 0.2688], ["O", "8c", 0.3192, 0.6258, 0.9592]], "relaxed_in": "r²SCAN", "starting_structure": "a calculated one from the Materials Project"}, "ground_state": {"method": "r²SCAN", "program": "our DFT code", "energy_above_hull_meV_per_atom": 8, "magnetic_order": "none"}, "notes_on_the_results": {"notes": ["The remaining notes are on the crystal's structure and ground state.", "The crystal's relaxation moved far from the starting structure.", "At its size, the gap in r²SCAN is typically 20 to 40% too narrow, by our tests, and can be under half the real one."]}, "run_times": {"this_property": ["Our DFT code, r²SCAN single point with Bader charges (64 atoms, 48 k-points): 61 s on 16 vCPUs (AMD EPYC)."]}}